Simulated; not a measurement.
{"formula": "MnRhZn2", "space_group": "Fm-3m", "property": "optical response and colour of a metal", "method": {"name": "r²SCAN", "program": "dft", "known_error": "In our tests on 21 metals, its reflectance near 633 nm missed the measured one by 4 percentage points in the median, but by 19 to 28 in copper, TiN and AuAl₂, and in an earlier test by 38 in VN."}, "notes": ["The spectrum is that of independent particles, without local fields or spin–orbit coupling. The free electrons' damping isn't calculated, but taken as 0.1 eV. The transitions between bands are smeared by 0.1 eV, and their lifetimes, which would smooth peaks and dips, are left out.", "A reflectance is a flat surface's at normal incidence, and the colour is that of its mirror reflection in daylight. They and ε are means over polarisations. The film is free-standing and has that mean ε, and the sunlight is AM1.5G. The sphere is far smaller than the wavelength, and a value for a range is a mean over photon energy. The dip is the lowest clear local minimum from 390 to 750 nm, and its place is only rough.", "These are the figures of the magnetic order that is given, and can change much with that order. The plasma energy and colour can be far off if the moments are false. Its magnetic order, with its orbitals, has less symmetry than the structure, and so adds to any difference between polarisations. Domains, or warmth, would average that part out.", "The lowest plasmon is taken as the first energy at which ε₁ rises through zero with an ε₂ under 2, or under 5 if that zero is sharp. The strongest peak of energy loss can lie far higher. Over 8 eV ε₁ often grazes zero, so the plasmon can be many eV wide, and another zero could have counted. Its energy hasn't been tested against measurement.", "The remaining notes are on the crystal's structure and ground state.", "r²SCAN can give a metal moments that are too large, or that the real one lacks, and can choose the wrong order."], "caution": "The crystal's structure or ground state is in some doubt; see the notes after the results.", "structure": {"cell": {"a": 6.016}, "sites": [["Mn", "4a", 0, 0, 0], ["Rh", "4b", 0.5, 0.5, 0.5], ["Zn", "8c", 0.25, 0.25, 0.25]], "relaxed_in": "r²SCAN", "starting_structure": "a calculated one from the Open Quantum Materials Database"}, "values": {"unscreened_plasma_energy_of_free_electrons_eV": 4.54, "polarisation_of_plasmon_and_onset": "in the direction in which the crystal conducts best", "lowest_plasmon_eV": 14.06, "interband_onset_eV": null, "reflectance_percent": {"450 nm": 60, "550 nm": 56, "633 nm": 55, "650 nm": 56}, "permittivity_at_633_nm": {"ε1": -1.0, "ε2": 22}, "dip_in_reflectance": {"wavelength_nm": 600, "reflectance_percent": 55}, "interband_ε2": {"0.5 eV": 35, "0.75 eV": 26, "1 eV": 26, "1.25 eV": 31, "1.5 eV": 26, "2 eV": 22, "3 eV": 11, "5 eV": 6.2}, "plasmonic_quality_−ε1/ε2_at_633_nm": 0.05, "colour_CIELAB": {"L*": 80, "a*": 0, "b*": -3, "C*": 3}, "sunlight_absorbed_by_an_opaque_piece_percent": 41, "daylight_through_a_10_nm_film_percent": 21, "width_of_hyperbolic_range_eV": null, "absorption_of_a_small_sphere_in_water_um2_per_um3": {"400 to 700 nm": 15, "700 to 1350 nm": 5.3}, "mean_interband_ε2_from_800_to_2500_nm": 28}, "ground_state": {"method": "r²SCAN", "program": "dft", "energy_above_hull_meV_per_atom": 0, "magnetic_order": "antiferromagnetic"}, "notes_on_the_results": {"notes": ["The free electrons' plasma energy is 4.54 eV (5.2 at 41° from a, 5.2 at 36° from b and 2.8 at 55° from a). The plasmon is given for light polarised in the direction in which the crystal conducts best. That polarisation's ε₁ first rises through zero at 1.10 eV, but with an ε₂ of 25 that is too damped to count as a plasmon. The lowest zero that is sharp, or has little loss, is the plasmon at 14.06 eV.", "For light polarised in the direction in which the crystal conducts best, the ε₂ of the transitions between bands is already over 1 at 0.3 eV, the lowest energy that is looked at, so no onset is given. A clear window, in which it stays under 1 just above the plasmon, is looked for only where the plasmon lies under 5 eV.", "At 633 nm, by axis, ε is −6.0 + 29i at 55° from a, 1.4 + 19i at 35° from c and 1.4 + 19i at 43° from a. Depending on the polarisation, the reflectance runs from 51 to 63%, a contrast of 12 points.", "Between 0.5 and 5 eV, a small sphere of it in water absorbs with its most prominent peak at 3.96 eV, where its cross-section for each volume is 57 μm² per μm³ and ε is −0.94 + 5.8i for the polarisation that absorbs most. The sphere's plasmon needs ε₁ near −3.5 and a small ε₂.", "From 6.25 eV to 7.05 eV, ε₁ is negative for one polarisation and positive for another, and that is the widest of several such stretches. But to count as hyperbolic it has to be larger in size than ε₂ in both, and no such range is 0.05 eV wide. Within that stretch it comes nearest at 6.79 eV, where ε is −0.29 + 5.4i at 55° from a and 0.32 + 5.6i at 45° from c.", "The order of its spins splits polarisations that the structure makes alike, so its contrast between polarisations and any hyperbolic range may owe something to that order, and aren't given as values.", "The remaining notes are on the crystal's structure and ground state.", "In its magnetic order, a distortion strains the crystal by up to 0.3%, which is averaged out in the structure that is given."]}, "run_times": {"this_property": ["r²SCAN single point with independent-particle optics (8 atoms, 864 k-points, 112 bands, k·p interpolation between the k-points, spin-polarised): 2.9 min on 4 vCPUs (AMD EPYC)."]}}